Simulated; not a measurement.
{"formula": "KLu(CO3)2", "space_group": "C2/c", "property": "Bader charges", "method": {"name": "r²SCAN, with Bader's analysis of the density", "program": "our DFT code", "known_error": "In our tests on over 100 crystals, our DFT code's and VASP's mean charges of an element differed by 0.01 e in the median, and by about 0.3 e at most, in perchlorates, where our DFT code's match a calculation with all the electrons."}, "notes": ["A Bader charge is not an oxidation state: in a salt it's usually smaller, and in an alloy it also counts how the atoms share the space.", "Our own script averages the atoms' charges, and gives any maximum of the density on a bond between two like atoms of a non-metal or metalloid to those atoms.", "The remaining notes are on the crystal's structure and ground state.", "The gap in r²SCAN is typically 20 to 30% too narrow, by our tests."], "values": {"mean_charges_e": {"K": 0.89, "Lu": 2.33, "C": 2.37, "O": -1.33}, "mean_basin_volumes_Å3": {"K": 18.9, "Lu": 11.5, "C": 3.1, "O": 14.9}}, "structure": {"cell": {"a": 8.33, "b": 9.412, "c": 6.841, "beta": 110.12}, "sites": [["K", "4e", 0, 0.1202, 0.25], ["Lu", "4e", 0, 0.5926, 0.25], ["C", "8f", 0.2294, 0.374, 0.2506], ["O", "8f", 0.0813, 0.3811, 0.1008], ["O", "8f", 0.173, 0.2317, 0.7301], ["O", "8f", 0.2351, 0.022, 0.6206]], "relaxed_in": "r²SCAN", "starting_structure": "a calculated one from the Materials Project"}, "ground_state": {"method": "r²SCAN", "program": "our DFT code", "energy_above_hull_meV_per_atom": 0, "magnetic_order": "none"}, "run_times": {"this_property": ["Our DFT code, r²SCAN single point with Bader charges (20 atoms, 160 k-points): 16 s on 16 vCPUs (Intel Xeon)."]}}